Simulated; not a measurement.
{"formula": "C8H12N2O4", "space_group": "P-1", "property": "orbital make-up of the electronic states", "method": {"name": "r²SCAN+rVV10, with Löwdin's projections of the states", "program": "our DFT code", "known_error": "In our tests on 61 crystals, our DFT code and VASP agreed within 0.05 eV on a centre and 1 point on a share nine times in ten, but another choice of orbitals often changes a share by 10 to 60% of itself, and typically moves a centre by 0.1 eV, or by 0.3 for an early metal's d and 0.7 for a metal's p."}, "notes": ["Our DFT code projects the states on free atoms' orbitals, made orthogonal by Löwdin's method, and our own script averages over energy, so counts and shares are approximate.", "A shell's centre is the mean energy of the middle 80% of its filled states, over all its element's atoms, and its marks are the means around their 10% and 90% points. Its count includes its share of the bonds, so a formally empty shell has one too.", "What a shell has below the lowest energy that is counted, as in the 2s bands of N, O and F, is left out, so its count can be short.", "Energies are from the valence-band top, and states are counted down to −12 eV. A shell may have gaps between its marks, so its centre is a mean and needn't be a level. Weight in a distant band can pull a mark far out, and the centre too.", "The shares of the highest filled and the lowest empty state are means over any states that are degenerate with them. Those within 0.3 eV can differ, since a flatter band nearby can outweigh that state.", "The rest of the states lies in shells that aren't named, such as most elements' outer s, or in no orbital, as between the atoms.", "The remaining notes are on the crystal's structure and ground state.", "In a crystal of molecules, the gap in r²SCAN+rVV10 was typically 35 to 45% narrower than by G₀W₀ in our tests."], "structure": {"cell": {"a": 5.349, "b": 7.888, "c": 11.682, "alpha": 68.74, "beta": 87.71, "gamma": 90.5}, "sites": [["C", "2i", -0.008, 0.0478, 0.3783], ["C", "2i", 0.0148, 0.1653, 0.0073], ["C", "2i", 0.1572, 0.4064, 0.6516], ["C", "2i", 0.1878, 0.8956, 0.5552], ["C", "2i", 0.2007, 0.1043, 0.9465], ["C", "2i", 0.2998, 0.4593, 0.1933], ["C", "2i", 0.3453, 0.3122, 0.5991], ["C", "2i", 0.495, 0.6317, 0.851], ["H", "2i", -0.0134, 0.087, 0.2794], ["H", "2i", -0.0034, 0.3133, 0.6904], ["H", "2i", 0.0256, 0.2991, 0.0128], ["H", "2i", 0.0892, 0.5258, 0.5797], ["H", "2i", 0.1192, 0.4304, 0.1634], ["H", "2i", 0.2316, 0.4426, 0.7254], ["H", "2i", 0.2917, 0.4073, 0.2939], ["H", "2i", 0.3421, 0.8113, 0.5982], ["H", "2i", 0.363, 0.1892, 0.9024], ["H", "2i", 0.336, 0.6053, 0.1602], ["H", "2i", 0.4074, 0.8571, 0.869], ["H", "2i", 0.3863, 0.8553, 0.3607], ["O", "2i", 0.2934, 0.5586, 0.8962], ["O", "2i", 0.3536, 0.3236, 0.492], ["O", "2i", 0.4505, 0.1958, 0.1669], ["O", "2i", 0.4974, 0.2079, 0.6814], ["N", "2i", 0.1857, 0.9397, 0.9392], ["N", "2i", 0.1788, 0.9434, 0.4337]], "relaxed_in": "r²SCAN+rVV10", "starting_structure": "a measured one from the Crystallography Open Database"}, "values": {"filled_shells": {"C 2p": {"electrons_per_atom": 2.6, "centre_eV": -4.73, "lower_mark_eV": -8.7, "upper_mark_eV": -1.4}, "H 1s": {"electrons_per_atom": 0.6, "centre_eV": -5.07, "lower_mark_eV": -9.3, "upper_mark_eV": -2.7}, "O 2p": {"electrons_per_atom": 4.7, "centre_eV": -3.14, "lower_mark_eV": -7.5, "upper_mark_eV": -0.2}, "N 2p": {"electrons_per_atom": 3.6, "centre_eV": -4.12, "lower_mark_eV": -9.8, "upper_mark_eV": -0.7}}, "shares_within_0.3_eV_of_the_valence_band_top_percent": {"O 2p": 83, "C 2p": 11, "N 2p": 2, "H 1s": 2, "the rest": 3}, "shares_within_0.3_eV_of_the_conduction_band_bottom_percent": {"N 2p": 54, "C 2p": 41, "the rest": 4}, "shares_of_the_highest_filled_state_percent": {"O 2p": 85, "C 2p": 11, "H 1s": 1, "the rest": 2}, "shares_of_the_lowest_empty_state_percent": {"N 2p": 53, "C 2p": 42, "O 2p": 1, "the rest": 4}}, "ground_state": {"method": "r²SCAN+rVV10", "program": "our DFT code", "energy_above_hull_meV_per_atom": 180, "magnetic_order": "none"}, "notes_on_the_results": {"notes": ["The remaining notes are on the crystal's structure and ground state.", "Its volume ends 9% smaller than in the measured structure from which it began. The calculation leaves out thermal and zero-point expansion."]}, "run_times": {"this_property": ["Our DFT code, r²SCAN+rVV10 single point with density of states (52 atoms, 60 k-points, 440-point k-mesh for the density of states): 2.0 min on 16 vCPUs (AMD EPYC)."]}}